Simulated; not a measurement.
{"material": "amorphous SiO₂/largely crystalline HfO₂ with an oxide layer of 75% Sr and 25% Ga", "family": "dipole layers between amorphous silica and largely crystalline hafnia", "design": {"dopant": "Sr", "codopant": "Ga", "share": 25}, "added_cations_1e14_per_cm2": {"Ga": 1.81, "Sr": 5.44}, "method": "Learned potentials made this structure. NEP89 quenched the two films, and PET-MAD relaxed them, and then, with every mass set to 25 u, melted the middle of the stack at 5000 K, held it at 3200 K for 4.5 ps, cooled it to 1400 K in 9 ps and then to 100 K, and relaxed it. r²SCAN at 500 eV (PAW, Γ point, dipole correction) then relaxed it for up to 12 steps, towards 0.12 eV/Å. Atoms tagged 0 stayed where the potentials put them, and those tagged 2 moved as one body. The undoped stacks' and crystalline oxides' values were calculated beforehand in the DFT code, with the same PAW files. A threshold shift is the vacuum step of a blank, which is the same stack with a layer of HfO₂, less this stack's.", "check_against_measurements": "This method missed its check: for six elements, differences between mean shifts were 0.32 V off, where 0.25 was allowed and predicting no change gives 0.44. That supports a large change's direction, and not its size. The other quantities are unchecked. No measured shift was compared for Ga. Measured with Sr alone, in other stacks: the most negative of five caps of unknown dose (Kirsch et al., Applied Physics Letters, 2008), whose shifts were 0.25 to 0.6 V in size (Sivasubramani et al., VLSI Symposium 2007).", "limits": "There is no silicon channel, gate metal or fixed charge, and the layer was put at the interface by hand. The potentials have no explicit long-range electrostatics. PET-MAD's energies favour large dipoles more than r²SCAN's do, so it probably exaggerates differences between layers. The slab's free faces can set its gap. The melt's height is fixed by an assumed volume for each oxide, which the added thickness mostly repeats.", "note": "This is one small glass. Its step scatters from glass to glass by 0.6 to 1.2 V, depending on the layer, so only the mean of many is a prediction. A state's shares are as the DFT code divides it among the atoms, and another division would give other shares.", "zero_of_the_shifts": "The blank only adds HfO₂ to HfO₂, which should shift nothing, yet its vacuum step lies 0.26 ± 0.05 V from that of the stack with no layer, for an unknown cause. So the zero of these shifts is unsure by about that much, and those from the blank were mostly more negative than the measured ones.", "threshold_shift_of_all_cells_V": {"mean": -0.777, "standard_error": 0.074, "cells": 128, "mean_from_the_stack_with_no_layer": -0.512}, "r2SCAN": {"vacuum_step_hafnia_less_silica_eV": -0.449, "slab_gap_eV": 4.339, "highest_filled_state_shares": {"O": 0.94, "Si": 0.0, "Hf": 0.04, "Sr": 0.01, "Ga": 0.0}, "lowest_empty_state_shares": {"O": 0.57, "Si": 0.04, "Hf": 0.3, "Sr": 0.08, "Ga": 0.02}, "threshold_shift_V": -0.325, "largest_force_left_eV_per_angstrom": 0.086, "dopants": {"Ga": {"effective_coordination_number": 3.97, "oxygen_bond_angstrom": 1.834, "share_of_its_oxygens_on_Si": 0.29, "share_of_its_oxygens_on_Hf": 0.57}, "Sr": {"effective_coordination_number": 4.76, "oxygen_bond_angstrom": 2.5, "share_of_its_oxygens_on_Si": 0.37, "share_of_its_oxygens_on_Hf": 0.74}}, "Si_O_Si_bridges": 42, "oxygens_on_one_Si": 12, "O_O_bonds": 0}, "structure_from_the_learned_potentials": {"cell_angstrom": [10.5, 10.5, 29.0], "elements": "O O O O O O Si O O O O Si O Si O O O O O O Si Si O O O Si O O Si Si O O Si O O O Si Si O O O Si O Si O Si O O O O O Si Si Si O O Si Si O Si O Si O Si O O O Si O O O Si O O O Hf O O O Hf Hf Hf O O O Hf Hf O O O O O O O O O O O Hf O O Hf O Hf O Hf O O Hf Hf O O Hf O O Hf Hf Hf O O O O O Hf Hf Hf O O O O O O Hf O O O Hf Hf O O Hf Hf O O Sr Ga O O Sr Ga O Sr Sr Sr O O O Sr O O O", "tags": "10001101011011010100010001101011110100110100101110011000110110110010001012112222121121221212222111111221211221212112211222212111121221121112221211111111111111111", "positions_angstrom": [[0.001, 4.962, 12.729], [0.661, 9.747, 8.149], [6.392, 0.08, 5.885], [7.056, 6.276, 7.774], [0.83, 0.324, 10.478], [6.62, 4.5, 9.754], [3.548, 4.322, 8.396], [5.143, 8.805, 14.343], [1.014, 5.761, 5.526], [2.334, 8.558, 9.981], [2.17, 6.277, 18.127], [2.032, 4.522, 5.825], [3.912, 6.962, 11.489], [6.56, 9.283, 9.878], [0.21, 8.219, 6.031], [8.556, 2.008, 9.395], [8.786, 9.761, 6.874], [3.605, 5.381, 9.574], [6.623, 9.384, 8.299], [3.448, 2.837, 9.044], [7.683, 5.137, 8.705], [3.667, 8.496, 10.96], [4.848, 4.446, 7.427], [6.923, 8.059, 5.949], [3.56, 4.6, 5.174], [10.26, 6.284, 9.543], [4.907, 4.415, 11.679], [0.083, 6.417, 7.938], [1.681, 9.942, 9.405], [8.781, 2.547, 7.899], [8.105, 7.227, 12.675], [2.495, 4.679, 11.984], [1.149, 0.611, 14.574], [5.059, 8.879, 10.226], [0.452, 0.403, 5.771], [0.728, 2.86, 11.179], [10.4, 6.648, 6.328], [6.131, 1.59, 6.452], [0.823, 5.232, 10.132], [9.376, 9.315, 12.327], [1.228, 3.154, 5.376], [0.914, 4.436, 11.552], [7.602, 1.926, 7.011], [0.953, 1.858, 6.337], [10.157, 7.519, 10.629], [5.069, 4.354, 5.82], [8.772, 5.709, 9.725], [7.024, 0.15, 10.653], [6.777, 2.513, 11.395], [2.431, 1.623, 6.947], [10.278, 2.245, 7.392], [0.276, 1.354, 11.587], [7.87, 1.517, 10.76], [3.51, 1.493, 8.139], [5.62, 2.829, 5.5], [5.017, 1.381, 7.605], [8.824, 8.086, 11.474], [6.465, 4.108, 11.335], [8.871, 6.285, 5.841], [3.714, 5.4, 11.179], [2.05, 1.768, 15.273], [7.275, 6.494, 6.183], [7.289, 4.724, 12.557], [5.535, 1.051, 16.261], [2.263, 4.556, 7.437], [8.531, 4.134, 7.767], [7.656, 8.223, 10.353], [10.399, 9.663, 6.704], [6.222, 5.468, 5.428], [3.064, 0.186, 8.948], [0.857, 1.127, 13.053], [7.186, 9.444, 6.764], [4.073, 7.393, 16.472], [4.053, 10.208, 23.814], [7.312, 7.818, 15.319], [5.613, 8.57, 16.377], [9.29, 2.561, 21.813], [7.55, 7.768, 23.769], [7.555, 10.211, 23.817], [5.801, 3.809, 23.397], [5.784, 2.598, 19.646], [7.552, 1.15, 22.292], [2.611, 7.25, 13.86], [5.354, 9.266, 18.459], [4.051, 2.515, 23.764], [3.744, 0.06, 18.399], [4.056, 6.395, 22.291], [9.302, 0.031, 22.003], [9.445, 5.669, 18.201], [4.05, 4.958, 23.822], [9.194, 8.231, 17.824], [2.296, 2.555, 21.811], [0.556, 4.955, 23.826], [9.298, 7.809, 21.811], [5.804, 0.032, 21.999], [7.614, 1.389, 20.138], [7.754, 8.863, 19.896], [3.414, 9.525, 12.143], [2.251, 2.656, 19.658], [2.597, 4.896, 15.879], [9.43, 1.841, 17.98], [5.805, 9.06, 23.389], [5.798, 2.558, 21.809], [0.821, 5.28, 17.023], [7.551, 4.96, 23.826], [9.038, 2.754, 19.662], [0.033, 3.696, 15.965], [0.546, 2.513, 23.767], [9.3, 3.81, 23.401], [8.506, 6.669, 16.685], [5.804, 5.279, 22.007], [2.312, 1.479, 18.015], [7.552, 6.398, 22.297], [4.29, 10.445, 16.405], [6.535, 7.057, 17.732], [2.306, 9.057, 23.389], [0.556, 6.392, 22.294], [9.164, 7.322, 19.61], [10.294, 0.718, 15.5], [2.312, 7.804, 21.805], [7.545, 2.517, 23.769], [4.06, 7.766, 23.762], [9.304, 5.283, 22.014], [2.343, 7.48, 19.633], [4.052, 1.146, 22.289], [0.629, 2.087, 16.871], [1.038, 3.689, 18.427], [7.508, 6.353, 20.219], [0.492, 1.762, 20.242], [0.561, 7.763, 23.761], [0.53, 6.815, 20.23], [2.304, 5.277, 22.004], [9.303, 9.062, 23.394], [4.206, 6.799, 20.053], [7.311, 3.737, 19.211], [0.554, 10.204, 23.82], [6.824, 6.209, 13.955], [6.127, 7.809, 19.673], [10.315, 6.555, 15.805], [2.3, 0.029, 22.0], [0.551, 1.145, 22.294], [2.302, 3.809, 23.397], [6.777, 10.48, 16.086], [5.805, 7.808, 21.805], [7.415, 9.824, 13.763], [3.463, 6.325, 15.107], [5.559, 1.607, 17.847], [5.451, 2.132, 15.123], [3.631, 3.33, 14.193], [3.372, 8.941, 13.87], [4.086, 3.686, 19.451], [4.486, 5.368, 17.789], [9.089, 3.549, 14.039], [8.12, 10.368, 18.114], [9.124, 1.458, 11.804], [1.79, 9.646, 14.543], [2.401, 9.26, 18.908], [0.308, 7.441, 13.627], [4.013, 1.17, 20.119], [5.011, 5.552, 14.421], [7.84, 5.238, 15.282]]}, "structure_after_r2SCAN": {"cell_angstrom": [10.5, 10.5, 29.0], "elements": "O O O O O O Si O O O O Si O Si O O O O O O Si Si O O O Si O O Si Si O O Si O O O Si Si O O O Si O Si O Si O O O O O Si Si Si O O Si Si O Si O Si O Si O O O Si O O O Si O O O Hf O O O Hf Hf Hf O O O Hf Hf O O O O O O O O O O O Hf O O Hf O Hf O Hf O O Hf Hf O O Hf O O Hf Hf Hf O O O O O Hf Hf Hf O O O O O O Hf O O O Hf Hf O O Hf Hf O O Sr Ga O O Sr Ga O Sr Sr Sr O O O Sr O O O", "tags": "10001101011011010100010001101011110100110100101110011000110110110010001012112222121121221212222111111221211221212112211222212111121221121112221211111111111111111", "positions_angstrom": [[0.135, 4.933, 12.748], [0.661, 9.747, 8.149], [6.392, 0.08, 5.885], [7.056, 6.276, 7.774], [0.844, 0.288, 10.504], [6.642, 4.489, 9.756], [3.548, 4.322, 8.396], [5.35, 8.848, 14.358], [1.014, 5.761, 5.526], [2.365, 8.565, 9.997], [2.549, 6.222, 18.145], [2.032, 4.522, 5.825], [3.87, 6.94, 11.498], [6.603, 9.222, 9.878], [0.21, 8.219, 6.031], [8.57, 1.978, 9.387], [8.786, 9.761, 6.874], [3.668, 5.381, 9.567], [6.623, 9.384, 8.299], [3.448, 2.837, 9.044], [7.683, 5.137, 8.705], [3.708, 8.476, 10.962], [4.848, 4.446, 7.427], [6.923, 8.059, 5.949], [3.56, 4.6, 5.174], [10.291, 6.237, 9.533], [5.01, 4.475, 11.717], [0.083, 6.417, 7.938], [1.689, 9.929, 9.409], [8.781, 2.547, 7.899], [8.279, 7.127, 12.619], [2.576, 4.566, 11.915], [1.324, 0.604, 14.556], [5.111, 8.777, 10.209], [0.452, 0.403, 5.771], [0.704, 2.818, 11.153], [10.4, 6.648, 6.328], [6.131, 1.59, 6.452], [0.848, 5.173, 10.109], [9.482, 9.277, 12.289], [1.228, 3.154, 5.376], [0.979, 4.38, 11.532], [7.602, 1.926, 7.011], [0.953, 1.858, 6.337], [10.245, 7.498, 10.572], [5.069, 4.354, 5.82], [8.791, 5.695, 9.719], [7.046, 0.095, 10.648], [6.726, 2.456, 11.32], [2.431, 1.623, 6.947], [10.278, 2.245, 7.392], [0.266, 1.32, 11.599], [7.863, 1.479, 10.743], [3.51, 1.493, 8.139], [5.62, 2.829, 5.5], [5.017, 1.381, 7.605], [8.934, 8.044, 11.442], [6.539, 4.072, 11.337], [8.871, 6.285, 5.841], [3.771, 5.378, 11.174], [2.326, 1.717, 15.184], [7.275, 6.494, 6.183], [7.461, 4.58, 12.537], [5.893, 1.012, 16.27], [2.263, 4.556, 7.437], [8.531, 4.134, 7.767], [7.731, 8.193, 10.347], [10.399, 9.663, 6.704], [6.222, 5.468, 5.428], [3.064, 0.186, 8.948], [0.813, 1.159, 13.093], [7.186, 9.444, 6.764], [4.399, 7.354, 16.49], [4.486, 10.156, 23.817], [7.583, 7.735, 15.272], [5.931, 8.522, 16.372], [9.722, 2.509, 21.816], [7.982, 7.716, 23.772], [7.988, 10.158, 23.82], [6.233, 3.757, 23.4], [6.219, 2.548, 19.656], [7.985, 1.098, 22.295], [2.844, 7.237, 13.938], [5.746, 9.216, 18.454], [4.484, 2.463, 23.767], [4.135, 0.011, 18.432], [4.488, 6.343, 22.294], [9.735, -0.021, 22.006], [9.828, 5.656, 18.182], [4.483, 4.906, 23.825], [9.546, 8.198, 17.779], [2.728, 2.503, 21.814], [0.988, 4.903, 23.83], [9.73, 7.757, 21.814], [6.237, -0.02, 22.002], [8.035, 1.33, 20.142], [8.161, 8.824, 19.872], [3.543, 9.516, 12.15], [2.672, 2.618, 19.661], [2.956, 4.846, 15.892], [9.849, 1.805, 18.006], [6.238, 9.008, 23.392], [6.231, 2.506, 21.812], [1.179, 5.263, 17.023], [7.983, 4.908, 23.829], [9.464, 2.692, 19.693], [0.413, 3.667, 15.994], [0.978, 2.461, 23.77], [9.732, 3.758, 23.404], [8.852, 6.636, 16.678], [6.237, 5.227, 22.01], [2.732, 1.448, 18.01], [7.985, 6.346, 22.3], [4.635, 10.427, 16.435], [6.888, 6.993, 17.723], [2.739, 9.005, 23.392], [0.989, 6.34, 22.297], [9.577, 7.298, 19.596], [10.56, 0.725, 15.587], [2.744, 7.752, 21.808], [7.978, 2.465, 23.772], [4.492, 7.714, 23.765], [9.736, 5.231, 22.017], [2.758, 7.419, 19.645], [4.485, 1.094, 22.292], [1.033, 2.066, 16.904], [1.445, 3.655, 18.441], [7.941, 6.32, 20.207], [0.924, 1.695, 20.241], [0.994, 7.711, 23.764], [0.941, 6.765, 20.231], [2.737, 5.225, 22.007], [9.736, 9.01, 23.397], [4.626, 6.745, 20.049], [7.745, 3.682, 19.25], [0.986, 10.152, 23.823], [7.146, 6.072, 13.964], [6.537, 7.757, 19.669], [10.661, 6.522, 15.785], [2.733, -0.023, 22.004], [0.984, 1.093, 22.297], [2.734, 3.757, 23.4], [7.118, 10.428, 16.05], [6.238, 7.756, 21.808], [7.548, 9.784, 13.708], [3.772, 6.307, 15.123], [5.991, 1.57, 17.841], [5.788, 2.091, 15.126], [3.953, 3.281, 14.193], [3.579, 8.936, 13.891], [4.514, 3.626, 19.46], [4.852, 5.313, 17.784], [9.417, 3.409, 14.146], [8.502, 10.346, 18.074], [9.107, 1.411, 11.801], [1.938, 9.635, 14.441], [2.803, 9.203, 18.928], [0.536, 7.415, 13.598], [4.443, 1.116, 20.125], [5.31, 5.527, 14.429], [8.2, 5.15, 15.289]]}, "run_times": ["melt and quench of 2 cells with the learned potential PET-MAD, 64 runs (161 atoms): 2,079 to 7,228 s each on 4 vCPUs (AMD EPYC, Intel Xeon).", "r²SCAN relaxation, 128 runs (161 atoms): 100 to 903 s each on 16 vCPUs (AMD EPYC, Intel Xeon).", "HSE06 single point, 4 runs (161 atoms): 386 to 603 s each on 16 vCPUs (AMD EPYC)."]}